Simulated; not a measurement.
{"material": "amorphous Sc₀.₇B₀.₃O₁.₅ on 4H-SiC", "family": "amorphous insulators on GaN and silicon carbide", "design": {"channel": "4H-SiC", "host": "Sc", "guest": "B", "share": 0.3, "nitrogen": 0}, "what": "one cell of amorphous Sc₀.₇B₀.₃O₁.₅", "formula": "Sc32B14O69", "method": "Quenched from the melt with the learned potential PET-MAD, which also gave the vibrations, and relaxed with its cell in r²SCAN (our DFT code). The gap with vibrations is from one snapshot, so its difference from the gap at rest is noisy. A gap is at Γ. It passes over one filled level for every 20 anions, and up to as many empty ones that are spread over fewer than ten atoms. The optical permittivity is from r²SCAN in VASP.", "check_against_measurements": {"summary": "Barriers for holes were compared with 18 photoemission values from three groups, mostly of simple oxides on GaN. A change of insulator within one group's values was 0.63 eV off, against 1.03 eV for predicting no change, but among the metal oxides alone it was hardly better than predicting no change. Barriers for electrons failed the same check (1.6 eV off, no better than no change), and oxynitrides, the interface's own dipole and the other properties are unchecked.", "properties": {"barrier for holes": {"bar": "missed, with an error in a change of 0.63 eV, where 0.5 was allowed and predicting no change gives 1.03", "least_change_taken_as_resolved": "0.65 eV"}}, "failed": {"barrier for electrons": "an error in a change of 1.63 eV, against a bar of 0.50 and 1.60 for predicting no change"}}, "known_limit": "Against 12 measured cases on GaN and SiC, ten of this method's conduction edges were within about 0.8 eV, as often high as low. MgO's was about 3 eV too low, and that of an oxide of Al and Ti 1.5 eV too high. So a change in the barrier for electrons between insulators was no better than predicting none.", "caveats": ["By our own rule, a cell is partly crystallised if its cations' strongest Bragg peak is over half a perfect crystal's. Glassy ones have 0.15 to 0.4 of it, and some lie between.", "The hybrid's gaps of these glasses can miss those of real films by about 2 eV either way. Silica's is 9.9 eV against a measured 8.9 (Afanas'ev and Stesmans, 2000), and MgO's barriers on GaN are 2.3 eV for holes and 0.1 for electrons, against a measured 1.2 and 2.8 (Supardan and colleagues, 2019)."], "quench_ps": 14.4, "partly_crystallised": false, "density_g_cm3": 2.816, "optical_permittivity_zz": 3.204, "gap_ev": {"r2scan": 4.296, "hse06": 5.38, "dielectric_dependent_pbe0": 6.736, "dielectric_dependent_pbe0_with_vibrations": 6.865}, "cations": {"B": {"anions_around": 3.071, "median_bond_angstrom": 1.378}, "Sc": {"anions_around": 5.812, "median_bond_angstrom": 2.12}}, "largest_force_left_ev_angstrom": 0.038, "structure_from_learned_potential": {"lattice_angstrom": [[11.602, 0.0, 0.0], [0.0, 11.602, 0.0], [0.0, 0.0, 11.602]], "sites_fractional": [["Sc", 0.538, 0.2949, 0.7951], ["B", 0.4468, 0.6074, 0.0739], ["B", 0.9354, 0.0496, 0.3368], ["B", 0.0672, 0.3048, 0.8964], ["Sc", 0.8656, 0.8584, 0.723], ["O", 0.077, 0.0768, 0.099], ["O", 0.6427, 0.0007, 0.2641], ["O", 0.2908, 0.0593, 0.2283], ["Sc", 0.1911, 0.6877, 0.1254], ["Sc", 0.5061, 0.1615, 0.5375], ["O", 0.4226, 0.5902, 0.9606], ["O", 0.0405, 0.6783, 0.4395], ["Sc", 0.6146, 0.5582, 0.4733], ["O", 0.8501, 0.1911, 0.9512], ["O", 0.5205, 0.7576, 0.7932], ["O", 0.2371, 0.8305, 0.2214], ["O", 0.4976, 0.4267, 0.4565], ["O", 0.2203, 0.2523, 0.201], ["O", 0.0269, 0.1185, 0.3169], ["B", 0.7865, 0.6767, 0.2469], ["O", 0.4386, 0.8723, 0.2622], ["Sc", 0.5981, 0.7791, 0.6132], ["B", 0.7316, 0.3825, 0.741], ["B", 0.1275, 0.8397, 0.9731], ["O", 0.081, 0.2074, 0.8357], ["O", 0.5957, 0.8188, 0.06], ["Sc", 0.7582, 0.9157, 0.386], ["O", 0.5888, 0.3354, 0.9843], ["O", 0.9521, 0.9295, 0.3272], ["B", 0.3341, 0.8212, 0.2878], ["O", 0.8978, 0.9896, 0.8626], ["Sc", 0.0238, 0.5625, 0.298], ["Sc", 0.713, 0.1912, 0.2521], ["O", 0.3226, 0.7224, 0.7754], ["O", 0.1968, 0.5169, 0.034], ["O", 0.4209, 0.2062, 0.2249], ["O", 0.3755, 0.4411, 0.2535], ["Sc", 0.3095, 0.8955, 0.5047], ["O", 0.7256, 0.7681, 0.7212], ["Sc", 0.2714, 0.5647, 0.876], ["O", 0.5776, 0.1567, 0.8956], ["Sc", 0.9127, 0.7364, 0.0529], ["O", 0.0604, 0.2988, 0.0169], ["Sc", 0.8615, 0.6706, 0.5019], ["Sc", 0.5095, 0.3444, 0.2996], ["O", 0.525, 0.6343, 0.349], ["O", 0.072, 0.8397, 0.0769], ["O", 0.3278, 0.7627, 0.3926], ["O", 0.6573, 0.9411, 0.53], ["Sc", 0.6733, 0.9664, 0.092], ["Sc", 0.0056, 0.4727, 0.0363], ["O", 0.6959, 0.7136, 0.49], ["O", 0.8381, 0.436, 0.7174], ["O", 0.8377, 0.3877, 0.0278], ["O", 0.9634, 0.5353, 0.5972], ["O", 0.8402, 0.8012, 0.9059], ["Sc", 0.7498, 0.1089, 0.8258], ["Sc", 0.1528, 0.7822, 0.7673], ["O", 0.176, 0.8006, 0.5926], ["O", 0.1531, 0.5934, 0.7434], ["O", 0.7205, 0.2689, 0.7535], ["O", 0.778, 0.496, 0.5268], ["O", 0.1974, 0.5777, 0.2757], ["O", 0.5502, 0.5771, 0.1219], ["O", 0.6612, 0.5963, 0.9209], ["Sc", 0.0488, 0.8514, 0.4647], ["O", 0.8888, 0.8425, 0.5341], ["O", 0.6035, 0.0921, 0.6585], ["B", 0.6851, 0.018, 0.6177], ["Sc", 0.146, 0.6205, 0.5701], ["Sc", 0.0405, 0.2276, 0.181], ["O", 0.053, 0.4165, 0.8581], ["O", 0.4473, 0.2811, 0.6465], ["O", 0.0443, 0.4098, 0.2169], ["O", 0.0202, 0.6323, 0.1484], ["O", 0.4109, 0.0375, 0.4649], ["O", 0.7838, 0.6345, 0.1366], ["B", 0.8582, 0.48, 0.6079], ["Sc", 0.4702, 0.0484, 0.301], ["Sc", 0.2248, 0.4269, 0.1813], ["Sc", 0.1326, 0.978, 0.232], ["O", 0.7888, 0.0181, 0.6728], ["O", 0.3932, 0.4635, 0.7833], ["O", 0.6342, 0.1532, 0.0916], ["Sc", 0.6828, 0.4762, 0.0645], ["O", 0.8603, 0.225, 0.1533], ["O", 0.4227, 0.8464, 0.641], ["O", 0.1235, 0.9207, 0.8876], ["O", 0.8513, 0.6227, 0.3301], ["O", 0.9904, 0.7384, 0.7284], ["O", 0.7044, 0.9581, 0.9129], ["O", 0.1838, 0.7357, 0.947], ["Sc", 0.3601, 0.5783, 0.3579], ["B", 0.5997, 0.2169, 0.9972], ["B", 0.8478, 0.2683, 0.0409], ["Sc", 0.5525, 0.7388, 0.211], ["O", 0.5774, 0.1936, 0.3822], ["O", 0.9455, 0.6049, 0.942], ["O", 0.6305, 0.4414, 0.7463], ["O", 0.8257, 0.0847, 0.3627], ["O", 0.6596, 0.361, 0.2228], ["O", 0.84, 0.9227, 0.0662], ["O", 0.5232, 0.6018, 0.617], ["B", 0.4158, 0.7795, 0.7387], ["B", 0.8264, 0.9216, 0.9421], ["O", 0.3757, 0.6687, 0.1465], ["O", 0.1741, 0.9513, 0.4147], ["B", 0.307, 0.1747, 0.2146], ["Sc", 0.9837, 0.5607, 0.7851], ["Sc", 0.4101, 0.4538, 0.6057], ["Sc", 0.0259, 0.0829, 0.9377], ["Sc", 0.6634, 0.7683, 0.9025], ["Sc", 0.5321, 0.5739, 0.8104], ["O", 0.2796, 0.5314, 0.5171], ["O", 0.728, 0.7784, 0.2701]]}, "structure_after_r2scan": {"lattice_angstrom": [[11.809, 0.085, 0.055], [0.085, 11.416, 0.011], [0.055, 0.011, 11.783]], "sites_fractional": [["Sc", 0.558, 0.2545, 0.7573], ["B", 0.4501, 0.605, 0.0653], ["B", 0.9274, 0.0389, 0.3358], ["B", 0.068, 0.3025, 0.9001], ["Sc", 0.8635, 0.8597, 0.7257], ["O", 0.0808, 0.0773, 0.1032], ["O", 0.6336, 0.9839, 0.2678], ["O", 0.2856, 0.0552, 0.2331], ["Sc", 0.1944, 0.6861, 0.1201], ["Sc", 0.5056, 0.1301, 0.5305], ["O", 0.4257, 0.5797, 0.9548], ["O", 0.039, 0.6712, 0.4403], ["Sc", 0.6136, 0.5614, 0.4624], ["O", 0.8569, 0.1969, 0.9604], ["O", 0.5152, 0.7554, 0.7877], ["O", 0.234, 0.8264, 0.2194], ["O", 0.4885, 0.4404, 0.4453], ["O", 0.2163, 0.2515, 0.2104], ["O", 0.016, 0.1099, 0.3142], ["B", 0.7885, 0.6755, 0.2415], ["O", 0.431, 0.8669, 0.2531], ["Sc", 0.5947, 0.7806, 0.6126], ["B", 0.7312, 0.3796, 0.7422], ["B", 0.1299, 0.8409, 0.9703], ["O", 0.0819, 0.2027, 0.8406], ["O", 0.5973, 0.8248, 0.0551], ["Sc", 0.74, 0.9095, 0.3851], ["O", 0.613, 0.3481, 0.0247], ["O", 0.9448, 0.917, 0.3318], ["B", 0.3298, 0.8172, 0.2829], ["O", 0.9002, 0.9886, 0.8672], ["Sc", 0.0292, 0.5651, 0.2931], ["Sc", 0.7181, 0.1961, 0.2604], ["O", 0.3196, 0.7277, 0.7739], ["O", 0.2, 0.5154, 0.0314], ["O", 0.415, 0.2021, 0.2221], ["O", 0.3807, 0.4412, 0.2456], ["Sc", 0.3004, 0.8864, 0.5017], ["O", 0.7176, 0.7823, 0.7199], ["Sc", 0.272, 0.5665, 0.8714], ["O", 0.6007, 0.181, 0.9072], ["Sc", 0.9162, 0.741, 0.0507], ["O", 0.0633, 0.2967, 0.0193], ["Sc", 0.8587, 0.67, 0.4941], ["Sc", 0.5063, 0.3371, 0.3031], ["O", 0.5241, 0.6414, 0.3436], ["O", 0.0738, 0.8424, 0.0717], ["O", 0.3245, 0.7591, 0.3867], ["O", 0.6486, 0.9627, 0.5369], ["Sc", 0.679, 0.9667, 0.0973], ["Sc", 0.0123, 0.4751, 0.0378], ["O", 0.6943, 0.7291, 0.4821], ["O", 0.8262, 0.4503, 0.7266], ["O", 0.8473, 0.3963, 0.0326], ["O", 0.9521, 0.5475, 0.6078], ["O", 0.8301, 0.7999, 0.907], ["Sc", 0.7665, 0.1159, 0.8395], ["Sc", 0.1518, 0.7853, 0.7664], ["O", 0.1698, 0.795, 0.5914], ["O", 0.1509, 0.5948, 0.7422], ["O", 0.7401, 0.2624, 0.7375], ["O", 0.7726, 0.5064, 0.5353], ["O", 0.201, 0.5762, 0.2708], ["O", 0.5547, 0.5826, 0.1119], ["O", 0.662, 0.6015, 0.9068], ["Sc", 0.0439, 0.8472, 0.4666], ["O", 0.8927, 0.835, 0.5479], ["O", 0.5967, 0.0965, 0.6781], ["B", 0.6825, 0.0257, 0.6314], ["Sc", 0.145, 0.6152, 0.5705], ["Sc", 0.0401, 0.2286, 0.1852], ["O", 0.0528, 0.4154, 0.8608], ["O", 0.4541, 0.2726, 0.6235], ["O", 0.0489, 0.4117, 0.214], ["O", 0.0245, 0.6367, 0.1459], ["O", 0.4037, 0.0211, 0.4556], ["O", 0.7916, 0.634, 0.132], ["B", 0.8486, 0.4938, 0.6189], ["Sc", 0.4638, 0.0414, 0.2943], ["Sc", 0.2315, 0.4261, 0.1777], ["Sc", 0.1312, 0.9749, 0.2335], ["O", 0.7844, 0.0232, 0.6812], ["O", 0.383, 0.4768, 0.7673], ["O", 0.6407, 0.1528, 0.1037], ["Sc", 0.6955, 0.4994, 0.0442], ["O", 0.8629, 0.232, 0.1588], ["O", 0.4199, 0.8447, 0.6357], ["O", 0.1283, 0.9255, 0.8882], ["O", 0.8535, 0.6238, 0.3249], ["O", 0.9917, 0.7463, 0.7479], ["O", 0.7076, 0.9672, 0.9192], ["O", 0.1842, 0.7344, 0.9438], ["Sc", 0.3641, 0.573, 0.3562], ["B", 0.6163, 0.2307, 0.0145], ["B", 0.8533, 0.2763, 0.0488], ["Sc", 0.5499, 0.74, 0.2029], ["O", 0.5641, 0.1778, 0.3821], ["O", 0.9478, 0.6073, 0.9448], ["O", 0.6229, 0.4217, 0.7542], ["O", 0.8187, 0.0755, 0.3615], ["O", 0.6664, 0.3565, 0.2704], ["O", 0.8436, 0.9226, 0.0651], ["O", 0.5322, 0.5988, 0.6123], ["B", 0.4124, 0.7793, 0.734], ["B", 0.8249, 0.9212, 0.9433], ["O", 0.377, 0.6674, 0.1345], ["O", 0.1674, 0.946, 0.4143], ["B", 0.3026, 0.1719, 0.2189], ["Sc", 0.9851, 0.5653, 0.7894], ["Sc", 0.4097, 0.4514, 0.5993], ["Sc", 0.0287, 0.0789, 0.9457], ["Sc", 0.6562, 0.7779, 0.8953], ["Sc", 0.5286, 0.5675, 0.8049], ["O", 0.2801, 0.5318, 0.5146], ["O", 0.7245, 0.7747, 0.2624]]}, "run_times": ["r²SCAN and HSE06 on the channel's crystal in our DFT code (8 atoms): 8 s on 16 vCPUs (Intel Xeon).", "melt, quench and vibrations of the glass with PET-MAD, 6 runs (115 atoms): 2,569 to 2,787 s each on 4 vCPUs (AMD EPYC).", "r²SCAN relaxation of the glass in our DFT code, 6 runs (115 atoms): 345 to 690 s each on 16 vCPUs (Intel Xeon).", "levels of the glass in our DFT code, once with HSE06 and twice with dielectric-dependent PBE0, 6 runs (115 atoms): 360 to 663 s each on 16 vCPUs (Intel Xeon).", "melt and quench of the insulator on the channel with PET-MAD, 10 runs (280 atoms): 1,149 to 1,436 s each on 16 vCPUs (AMD EPYC).", "r²SCAN relaxation of the stack in our DFT code, 10 runs (376 atoms): 237 to 563 s each on 16 vCPUs (Intel Xeon)."]}